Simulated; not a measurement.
{"formula": "KNaS2O7", "space_group": "P-1", "property": "lattice thermal conductivity", "of": {"temperature_K": 300}, "method": {"name": "the phonons' Boltzmann equation with three-phonon, four-phonon and isotope scattering, and wave-like tunnelling between branches, on forces from r²SCAN", "program": "The DFT code, phono3py 4.13 and FourPhonon 1.3, with our own scripts for the force constants", "known_error": "In our tests near 300 K, some in PBEsol, crystals that were too anharmonic for this method or had imaginary modes came out at 0.3 to 4 times the measured value."}, "notes": ["The crystal is taken as perfectly ordered, and any mixing of its elements on one kind of site, as in a solid solution, would usually lower the conductivity, and greatly if their masses differ widely.", "An element's sites are numbered in the order in which the structure lists them.", "Wavevectors q are in the reciprocal axes of the conventional cell.", "The remaining notes are on the crystal's structure and ground state.", "The gap in r²SCAN is typically 20 to 30% too narrow, by our tests."], "caution": "Some of these results are doubtful; see the notes after them.", "structure": {"cell": {"a": 5.887, "b": 7.161, "c": 7.41, "alpha": 100.98, "beta": 90.63, "gamma": 95.45}, "sites": [["K", "2i", 0.2179, 0.2778, 0.4333], ["Na", "2i", 0.1952, 0.1516, 0.9003], ["S", "2i", 0.2808, 0.671, 0.9039], ["S", "2i", 0.2982, 0.7787, 0.3067], ["O", "2i", 0.1087, 0.8953, 0.3085], ["O", "2i", 0.1073, 0.8019, 0.8943], ["O", "2i", 0.2266, 0.4815, 0.7964], ["O", "2i", 0.2804, 0.6544, 0.4394], ["O", "2i", 0.2682, 0.6217, 0.1126], ["O", "2i", 0.4804, 0.1154, 0.6952], ["O", "2i", 0.4898, 0.2436, 0.1134]], "relaxed_in": "r²SCAN", "starting_structure": "a calculated one from the Materials Project"}, "values": {"conductivity_W_per_m_K": null}, "ground_state": {"method": "r²SCAN", "program": "dft", "energy_above_hull_meV_per_atom": 0, "magnetic_order": "none"}, "notes_on_the_results": {"notes": ["The conductivity isn't settled, since the calculation gives its phonons a mean width of 21.2% of their frequencies, counting none as over 100%, which is too wide for the method, whose limit is 8%. That width may be the method's error, since the crystal has stiff bonds, with phonons up to 1350 cm⁻¹, and where such bonds swing, as in a molecular ion, this method can overstate four-phonon scattering. Without four-phonon scattering, whose calculated rates are unsure once they are so high, the mean width would be 5.4%. The fitted force constants give no imaginary phonon.", "The solution itself came to 0.70 W/(m K), as a mean over directions. That and the figures below may be far off, and count as no values. In our tests, crystals that were too anharmonic mostly came out at 0.4 to 0.9 times their measured conductivities, but CuI at 4 times. The force constants were fitted to the forces in 142 randomly displaced supercells, with Born charges found by perturbation theory with r²SCAN.", "By direction, the solution came to 0.76 W/(m K) along a, 0.69 along b and 0.64 along c.", "The heat capacity is 2.02 MJ/(m³ K). In displacements as large as classical thermal motion's, the cubic forces are 13% of the harmonic ones. The strongest bonds set that figure, which says little of a loosely held atom. Over all the modes, most of which carry little heat, the phonons' widths are on average 21.2% of their frequencies, and would be 5.4% without four-phonon scattering. Four-phonon collisions make 37% of the scattering of those that carry the heat.", "Half of the heat is carried by phonons below 51 cm⁻¹, and nine tenths below 738, in a spectrum that reaches 1350 and whose widest gap runs from 817 to 1043. Half is carried by free paths of over 2.7 nm, in modes that hold 0.98% of the heat capacity. Half is carried by phonons that are faster than 2.3 km/s, and half by those that live longer than 1.2 ps. These medians follow whichever modes still carry the heat, so more scattering can raise them.", "By frequency, in steps of 100 cm⁻¹ from zero, the shares of the heat are 59, 10, 2, 1, 0, 14, 3 and 11%, with 1% above 800. By branch, counted from the lowest at each wavevector, the first 6 carry 15, 21, 16, 1, 1 and 1%, and the other 60 together 44%.", "These are the 8 modes with the largest shares of the heat on this mesh of 343 wavevectors, each with its number of equivalent wavevectors, its frequency, speed and lifetime, and their joint share: branch 3 at q = (0, 0, 1/7), ×2, 28 cm⁻¹, 4.3 km/s, 4.5 ps, 3.8%; branch 3 at q = (1/7, 0, 0), ×2, 39 cm⁻¹, 4.4 km/s, 2.6 ps, 3.2%; branch 1 at q = (0, 0, 1/7), ×2, 11 cm⁻¹, 2.5 km/s, 8.8 ps, 2.6%; branch 46 at q = (0, 1/7, 0), ×2, 571 cm⁻¹, 6.4 km/s, 2.9 ps, 2.2%; branch 2 at q = (0, 1/7, 0), ×2, 16 cm⁻¹, 2.4 km/s, 6.9 ps, 2.0%; branch 2 at q = (1/7, 0, 1/7), ×2, 27 cm⁻¹, 3.0 km/s, 4.4 ps, 1.9%; branch 2 at q = (0, 0, 1/7), ×2, 14 cm⁻¹, 2.3 km/s, 6.7 ps, 1.7%; branch 1 at q = (0, 1/7, 0), ×2, 13 cm⁻¹, 1.8 km/s, 11 ps, 1.7%. The modes nearest Γ also stand for the longer waves that the mesh misses, so their shares, and those of the lowest frequencies, depend on the mesh. The four-phonon rates are sampled at random, so the lifetime and share of a mode that is scattered mostly that way can be far off.", "It would be 42% higher without four-phonon scattering, 1% higher with one isotope of each element, and the same by relaxation times. Tunnelling between modes gives 62% of it, or 0.43 W/(m K), which is left out of the shares of the heat above. Our own correction for the longest sound waves, which phono3py's mesh samples poorly, gives 5% of the conductivity. In grains of 100 nm, whose walls scatter every phonon, it is 0.68 W/(m K), or 97% as much. That includes 0.43 W/(m K) of tunnelling, which was calculated again with the walls' scattering added to the modes' widths. Of the heat in those grains, tunnelling aside, half is carried below 57 cm⁻¹ and nine tenths below 740, and the lowest three branches carry 51%. With tunnelling, the conductivity within such a grain is 0.75 W/(m K) along a, 0.67 along b and 0.62 along c. Tunnelling isn't calculated again for the mean values without four-phonon scattering and with one isotope of each element, but is held at 0.43 W/(m K).", "By the fitted force constants, the lowest optical mode at Γ is 54 cm⁻¹, with 41% of its kinetic energy on O (12% on O2), 26% on K, 18% on S (11% on S2) and 15% on Na; and the lowest mode of the waves that double the cell, at q = (0, 1/2, 0), is 29 cm⁻¹, moving the atoms mostly along a, with 43% of its kinetic energy on O, 24% on S (12% on S1 and 12% on S2) and 24% on K. Under 40 cm⁻¹ the fit can be off by tens of cm⁻¹, and can hide a weak instability. A mode can be low because its atoms are heavy, so these shares needn't show which atom is held most loosely.", "At 300 K its phonons are strongly damped. Heat then also shifts their frequencies, which is left out, and can change the value by a third or more. The widths and the four-phonon share may be too high, and the conductivity too low, since the crystal has stiff bonds, with phonons up to 1350 cm⁻¹, and where such bonds swing, as in a molecular ion, this method can overstate four-phonon scattering.", "A separate calculation of its harmonic spectrum, by frozen waves, found no imaginary mode at its own wavevectors."]}, "run_times": {"this_property": ["Drawing of randomly displaced supercells: 4 s on 4 vCPUs (AMD EPYC).", "r²SCAN single point, 132 runs: from 5 s (66 atoms, 6 k-points) to 25 s (110 atoms, 2×2×2 k-mesh) on 16 vCPUs (AMD EPYC), summing to 28 min.", "r²SCAN single point, 14 runs (66 atoms, 4 k-points): 14 to 24 s each on 4 vCPUs (AMD EPYC), summing to 4.5 min.", "r²SCAN DFPT permittivity and Born charges with their ground state (22 atoms, 36 k-points, further k-points of its own for the field's response): 16 s on 16 vCPUs (AMD EPYC).", "phono3py and FourPhonon, phonon Boltzmann transport with three-phonon scattering and randomly sampled four-phonon processes, after a fit of force constants to given forces (22 atoms, 343 three-phonon q-points): 24 min on 16 vCPUs (AMD EPYC).", "Together these used 14 vCPU-hours."]}}